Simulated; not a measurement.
{"formula": "Zr4Mn2In5", "space_group": "P2/m", "property": "relaxed structure and formation energy", "method": {"name": "r²SCAN", "program": "dft", "known_error": "On magnetic metals in our tests, it missed measured formation enthalpies by 0.08 eV per atom and volumes by 2% on average. Its competing phases and elements may have used any of our builds. Put on one zero, their energies agreed within 0.13 meV per atom in nine of ten, but about one magnetic run in fifty ended in another state."}, "notes": ["A learned potential took the relaxation's first steps, and DFT finished it. No distortion of lower symmetry was looked for, except any that an order of spins or orbitals brings, so the crystal may be unstable against one.", "The hull is built from a list of measured and predicted phases of these elements, in the same method. Most of those were relaxed by a learned potential and then loosely by DFT, which in a few left the potential's cell as it was.", "In our tests the cohesive energies of 22 transition metals missed by 0.4 eV per atom on average, and a compound carries its elements' errors in proportion.", "The states at the Fermi level are averaged over about 0.1 eV.", "A label such as Zr1 counts that element's sites, in the structure's order.", "Our list of phases has no other structure of this formula, so none was compared.", "r²SCAN can give a metal moments that are too large, or that the real one lacks, and can choose the wrong order."], "structure": {"cell": {"a": 7.559, "b": 3.334, "c": 9.276, "beta": 94.87}, "sites": [["Zr", "2m", 0.2785, 0, 0.5618], ["Zr", "2m", 0.318, 0, 0.142], ["Mn", "2n", 0.4284, 0.5, 0.369], ["In", "1b", 0, 0.5, 0], ["In", "2n", 0.0479, 0.5, 0.3262], ["In", "2n", 0.3389, 0.5, 0.8542]], "relaxed_in": "r²SCAN", "before_relaxation": {"source": "a calculated one from the Open Quantum Materials Database", "space_group": "P2/m", "cell": {"a": 7.578, "b": 3.313, "c": 9.152, "beta": 94.87}, "sites": [["Zr", "2m", 0.2989, 0, 0.5604], ["Zr", "2m", 0.3182, 0, 0.1593], ["Mn", "2n", 0.4238, 0.5, 0.366], ["In", "1b", 0, 0.5, 0], ["In", "2n", 0.043, 0.5, 0.3336], ["In", "2n", 0.3438, 0.5, 0.8581]]}}, "values": {"formation_energy_eV_per_atom": -0.296, "energy_above_hull_meV_per_atom": 53, "cohesive_energy_eV_per_atom": 4.04, "band_gap_eV": 0.0, "states_at_fermi_level_per_eV_per_atom": 0.5, "unenhanced_sommerfeld_coefficient_mJ_per_K2_per_mol_of_atoms": 1.18, "density_g_per_cm3": 7.48, "volume_Å3_per_atom": 21.18, "magnetic_order": "ferromagnetic", "kind_of_order_is_decided_in_this_method": true, "net_moment_μB_per_formula_unit": 4.83, "dimensions_of_bonding": 3, "is_polar": false, "nearest_neighbours_Å": {"Mn–Mn": 2.57, "Zr–Mn": 2.76, "Mn–In": 2.83, "In–In": 3.0}, "neighbours": {"Zr1": "4 Mn (2 at 2.76 and 2 at 2.80 Å), 6 In (2 at 3.15, 2 at 3.18 and 2 at 3.22 Å) and 2 Zr at 3.33 Å", "Zr2": "2 Mn at 2.76 Å (74° apart), 8 In at 3.08 to 3.23 Å and 2 Zr at 3.33 Å", "Mn": "1 Mn at 2.57 Å, 6 Zr (4 at 2.76 and 2 at 2.80 Å) and 2 In at 2.83 and 2.87 Å", "In1": "6 In (2 at 3.00, 2 at 3.02 and 2 at 3.33 Å) and 4 Zr at 3.12 Å", "In2": "1 Mn at 2.87 Å, 5 In at 3.02 to 3.36 Å and 6 Zr (2 at 3.15, 2 at 3.22 and 2 at 3.23 Å)", "In3": "1 Mn at 2.83 Å, 5 In at 3.00 to 3.48 Å and 6 Zr (2 at 3.08, 2 at 3.16 and 2 at 3.18 Å)"}, "lowest_mixture_of_other_formulas": [{"formula": "Zr2In3", "space_group": "P4/m", "share_of_atoms": 0.758, "formation_energy_eV_per_atom": -0.42, "structure_is_from": "Alexandria"}, {"formula": "ZrMn2", "space_group": "P6_3/mmc", "share_of_atoms": 0.182, "formation_energy_eV_per_atom": -0.171, "structure_is_from": "the Materials Project"}, {"formula": "Mn", "share_of_atoms": 0.061}], "energy_above_that_mixture_meV_per_atom": 53}, "notes_on_the_results": {"notes": ["The formation energy is relative to ω-Zr (lower in r²SCAN than its usual form), antiferromagnetic δ-Mn (lower in r²SCAN than its usual form) and tetragonal In."]}, "run_times": {"relaxation_and_ground_state": ["The learned potential PET-OMat, first guess at the structure, which DFT may not use (11 atoms): 10 s on 4 vCPUs (AMD EPYC).", "r²SCAN single point (11 atoms, 48 k-points, spin-polarised): 20 s on 4 vCPUs (AMD EPYC).", "r²SCAN single point, 27 runs (spin-polarised): from 10 s (11 atoms, 192 k-points, light settings) to 88 s (44 atoms, 120 k-points) on 16 vCPUs (AMD EPYC), summing to 11 min.", "r²SCAN relaxation, 3 runs (spin-polarised): from 28 s (11 atoms, 160 k-points, 6 steps) to 47 s (22 atoms, 90 k-points, 5 steps) on 16 vCPUs (AMD EPYC), summing to 2.0 min.", "r²SCAN single point with band energies (11 atoms, 480 k-points, bands at 289 k-points, spin-polarised): 51 s on 16 vCPUs (AMD EPYC).", "Together these used 3.8 vCPU-hours."]}}